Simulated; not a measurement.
{"formula": "Sr4Nb3MoO12", "space_group": "Im-3m", "property": "magnetic ordering temperature, exchange couplings and magnons", "method": {"name": "r²SCAN linear response, with a classical Monte Carlo", "program": "The DFT code and UppASD 6.0.2"}, "notes": ["These values belong to the calculated collinear order, which may well not be the real one, and another order would have others.", "The spins are turned slightly, with all the electrons free to relax, and the energy is mapped on E = −Σ J e·e over pairs of unit vectors, so a positive J favours parallel spins.", "The response leaves out the U with which the crystal was relaxed.", "The Curie–Weiss temperature is much rougher than an ordering temperature, and can have the wrong sign where couplings compete.", "A coupling's neighbours are the number of such pairs that an atom of its first site has, on average.", "The remaining notes are on the crystal's structure and ground state.", "r²SCAN+U can choose the wrong magnetic order, or give one to a crystal that really has none."], "caution": "Some of these results are doubtful; see the notes after them.", "structure": {"cell": {"a": 8.084}, "sites": [["Sr", "8c", 0.25, 0.25, 0.25], ["Nb", "6b", 0, 0.5, 0.5], ["Mo", "2a", 0, 0, 0], ["O", "12d", 0.25, 0, 0.5], ["O", "12e", 0.2557, 0, 0]], "relaxed_in": "r²SCAN+U (U = 2.7 eV on Mo)", "starting_structure": "a calculated one from the Alexandria database"}, "values": {"curie_temperature_K": 653, "mean_field_temperature_K": 774, "curie_weiss_temperature_K": 774, "model_keeps_the_order": true, "magnon_bandwidth_meV": 654, "mean_spins_with_what_they_induce_μB": {"Mo": 1.0}, "chief_couplings": [{"pair": "Mo–Mo", "distance_Å": 7.0, "neighbours": 8, "J_meV": 4.0}, {"pair": "Mo–Mo", "distance_Å": 8.08, "neighbours": 6, "J_meV": 24.0}, {"pair": "Mo–Mo", "distance_Å": 11.43, "neighbours": 12, "J_meV": 0.9}, {"pair": "Mo–Mo", "distance_Å": 13.41, "neighbours": 24, "J_meV": 0.19}, {"pair": "Mo–Mo", "distance_Å": 16.17, "neighbours": 6, "J_meV": 1.9}]}, "ground_state": {"method": "r²SCAN+U", "program": "dft", "energy_above_hull_meV_per_atom": 63, "magnetic_order": "ferromagnetic"}, "notes_on_the_results": {"notes": ["An oxide or a halide without a gap is often a false metal, whose couplings can be far from the real crystal's.", "In this calculation it is a metal. The moment on Nb (0.30 μB) counts as induced, and not as a spin. Induced moments are by Hirshfeld's partitioning.", "All of one atom's couplings add up to: Mo +200 meV. The model fades them out between 12 and 24 Å, and each sum is of the faded ones, though the chief couplings are given whole.", "In the model this order is stable against every small turn, so no spiral, canting or other order lies lower.", "Moments this small change their size as they turn, which the model leaves out, so the temperatures may be wrong by a factor of two or more.", "The magnons are from linear spin-wave theory without anisotropy, and the stiffness D of ħω = Dq² is 5300 meV Å². That is an exchange stiffness A of 8.0 pJ/m. But the long waves depend too much on distant couplings for that to be given as a value. The higher magnons would be broadened by the electrons' spin flips. The model holds these small moments at a fixed size, so its magnons may be far off.", "The response is on a k-mesh of 343 points, with a smearing of 0.1 eV.", "A metal's distant couplings converge slowly. In our test on 142 metals of up to 16 atoms, by the force theorem, a k-mesh 1.5 times as fine, with the couplings faded out by 36 Å, changed the mean-field temperature by a median 1%. It changed those stiffnesses and magnon speeds that we would give as values by a median 3%, and one in ten by over 14%, and it reversed the order's stability against small turns in 9 of the metals.", "The remaining notes are on the crystal's structure and ground state.", "The lowest calculated mixture of competing phases rests on the fitted energy of Mo, with which that metal's compounds are usually off by 0.1 eV for each of its atoms, and seldom by over 0.3. Alloys and other metal-rich compounds of Mo are left out in r²SCAN+U, and one of them might lower the mixture.", "The ground state's Fermi level lies about 1.0 eV above a gap of about 0.7 eV, with 2 electrons between them for every 20 atoms.", "The crystal comes out as a metal with its U, which suits insulators: a U favours moments, and an order of charges or orbitals that would open a gap can be missed."]}, "run_times": {"this_property": ["r²SCAN single point (20 atoms, 4×4×4 k-mesh, spin-polarised, light settings): 18 s on 4 vCPUs (AMD EPYC).", "r²SCAN single point with exchange couplings (20 atoms, 7×7×7 k-mesh, spin-polarised): 5.9 min on 4 vCPUs (Intel Xeon).", "UppASD, classical Heisenberg Monte Carlo temperature scan with the model's ground state and spin waves (1 spin and 114 couplings per cell, supercells of some thousands of spins): 2.4 min on 2 vCPUs (AMD EPYC).", "Together these used 29 vCPU-minutes."]}}